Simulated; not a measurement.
{"material": "amorphous Si₉₄Al₆ oxynitride with 63% N", "family": "silicate glasses and oxynitrides", "design": {"base": "Si", "second": "Al", "second_percent": 6, "third": null, "third_percent": 0, "fourth": null, "fourth_percent": 0, "nitrogen": 63}, "nominal_atomic_percent": {"Al": 2.4, "N": 37.78, "O": 22.19, "Si": 37.63}, "method": "One cell of this glass, which learned potentials quenched from the melt and DFT then relaxed. One cell's values scatter about the glass's. Springs kept the hot anions from pairing. So fast a quench leaves more disorder than a real glass has, and the composition may really crystallise or unmix. VASP then calculated the cells in r²SCAN+rVV10 at one k-point, without spin. A cell counts as relaxed if no force is over 0.15 eV/Å. A learned potential proposes how the ions follow a strain or a field, and directions in which it slides are pinned. That can leave one cell's modulus a fifth too high. The moduli are Voigt's averages, an upper bound. Neighbours are counted within 1.32 times the cation's usual distance to its three nearest anions, and their means are over the cations. The mean bond length averages each kind of bond's median. The formation energy is from the elements' crystals and molecules, whose runs had their own cutoff and k-meshes, with no correction. The electrons' responses are plain r²SCAN's. The spectrum is of independent electrons on a finer mesh, with the empty bands raised by HSE06's shift. Tauc's line is fitted where α is 30,000 to 200,000 per cm, and no gap is given where it ends well below the cells' lowest transitions. The index is at 633 nm, from ε∞ in a finite field, with that spectrum's dispersion.", "check_against_measurements": {"summary": "Against measurements on dense films and bulk glasses of oxides and oxynitrides, this method's mean error, and its root-mean-square error in a change, were: density 1% low and 5% (45 cases); Young's modulus 18% low and 21% (29 cases); index 1% high and 3% (34 cases); dielectric constant κ 3% low and 37% (76 cases); Tauc gap 13% low and 23% (31 cases, and 1 with no value). Over amorphous materials of all sorts, they were 1% high and 2% for 50 bond lengths, and 1% high and 13% for 53 coordination numbers. No formation energy or thermal conductivity was compared.", "properties": {"density": {"bar": "met", "least_change_taken_as_resolved": "12%"}, "Young's modulus": {"bar": "missed, with an error in a change of 21% (23% among films), against a bar of 11% and 64% for predicting no change", "least_change_taken_as_resolved": "26%"}, "refractive index": {"bar": "missed, with an error in a change of 4.1% among films, against a bar of 3.5% and 19% for predicting no change", "least_change_taken_as_resolved": "7%"}, "dielectric constant κ": {"bar": "missed, with an error in a change of 37% (45% among films), against a bar of 15% and 90% for predicting no change", "least_change_taken_as_resolved": "45%"}, "Tauc gap": {"bar": "missed, with an error in a change of 23%, against a bar of 9% and 39% for predicting no change", "least_change_taken_as_resolved": "26%"}, "mean bond length": {"bar": "missed, with an error in a change of 2.7% among films, against a bar of 2% and 22% for predicting no change", "least_change_taken_as_resolved": "4%"}, "mean coordination number": {"bar": "missed, with an error in a change of 13% (15% among films), against a bar of 10% and 69% for predicting no change", "least_change_taken_as_resolved": "17%"}}}, "atoms_in_the_cell": {"Al": 3, "N": 37, "O": 23, "Si": 37}, "density_g_per_cm3": 2.906, "youngs_modulus_gpa": 209.736, "mean_coordination": 4.0, "mean_bond_length_angstrom": 1.713, "formation_energy_ev_per_atom": -1.761, "static_dielectric_constant": 6.932, "refractive_index": 1.845, "tauc_gap_ev": 5.379, "bulk_modulus_gpa": 132.864, "shear_modulus_gpa": 84.783, "electronic_dielectric_constant": 3.33, "hse06_gap_between_levels_at_gamma_ev": 4.68, "failures": [], "structure_from_the_learned_potential": {"cubic_cell_side_angstrom": 10.48, "positions_angstrom": {"Al": [[1.499, 8.766, 8.427], [1.785, 9.667, 1.011], [5.655, 0.228, 0.031]], "N": [[8.922, 9.212, 3.312], [3.946, 6.915, 1.042], [8.619, 6.375, 8.827], [6.417, 6.727, 5.019], [3.4, 3.5, 5.1], [1.677, 5.239, 5.122], [3.222, 10.326, 2.087], [4.83, 1.838, 3.354], [7.631, 9.05, 8.998], [5.584, 8.003, 7.363], [3.733, 6.512, 8.801], [5.369, 1.369, 5.946], [5.144, 4.389, 1.301], [2.162, 8.614, 10.083], [9.529, 1.365, 2.323], [7.034, 0.158, 1.503], [9.921, 6.538, 3.702], [2.331, 10.25, 4.788], [1.727, 5.752, 10.003], [6.192, 7.95, 2.38], [0.628, 3.145, 0.825], [7.429, 0.998, 4.093], [2.132, 4.124, 7.616], [5.284, 0.055, 8.685], [2.662, 8.178, 7.041], [4.275, 5.837, 6.233], [4.31, 5.851, 3.536], [8.384, 8.247, 6.57], [1.129, 2.149, 6.07], [3.478, 3.713, 9.624], [7.215, 2.673, 1.79], [1.642, 1.929, 3.266], [9.353, 0.798, 7.695], [1.199, 1.867, 8.812], [8.997, 1.756, 10.106], [8.679, 8.119, 0.891], [0.714, 8.096, 5.089]], "O": [[1.289, 8.756, 2.64], [7.27, 4.338, 10.077], [6.772, 2.133, 8.215], [10.285, 8.324, 8.191], [3.939, 8.312, 3.968], [6.549, 6.842, 10.326], [10.023, 3.894, 3.2], [5.959, 3.911, 5.121], [7.856, 5.217, 2.126], [2.403, 4.874, 1.917], [1.214, 10.161, 7.168], [3.174, 2.418, 1.279], [10.07, 6.05, 6.547], [10.324, 5.622, 1.276], [6.228, 9.227, 4.968], [3.838, 1.946, 7.786], [10.2, 0.51, 4.743], [6.759, 5.112, 7.361], [5.312, 1.894, 0.131], [0.755, 0.421, 0.475], [8.813, 3.618, 8.136], [5.302, 8.906, 10.362], [7.272, 10.472, 6.781]], "Si": [[5.929, 5.32, 5.968], [1.925, 3.704, 5.998], [6.89, 4.25, 1.199], [0.403, 6.367, 5.16], [9.362, 7.156, 7.5], [10.336, 8.221, 3.558], [0.304, 1.797, 10.282], [0.258, 2.618, 2.433], [2.832, 9.342, 3.408], [6.552, 0.303, 5.378], [0.511, 1.193, 7.401], [8.479, 9.701, 7.601], [1.81, 9.091, 5.934], [7.822, 4.861, 8.619], [2.658, 2.733, 8.507], [2.807, 5.086, 8.848], [5.504, 7.573, 0.849], [8.382, 2.074, 8.506], [5.371, 1.378, 7.683], [5.937, 9.029, 8.671], [8.285, 1.502, 1.132], [9.434, 5.326, 2.589], [3.929, 5.447, 1.944], [2.846, 7.094, 10.189], [9.012, 0.416, 3.646], [6.426, 1.48, 2.739], [4.862, 2.663, 4.934], [1.157, 4.811, 0.811], [1.247, 1.123, 4.691], [3.407, 5.242, 4.867], [7.755, 8.848, 2.032], [4.034, 7.19, 7.277], [8.026, 7.582, 9.961], [6.752, 8.055, 6.034], [5.302, 7.308, 3.758], [4.352, 3.125, 0.436], [3.236, 1.503, 2.571]]}}, "structure_relaxed_by_dft": {"cubic_cell_side_angstrom": 10.466, "positions_angstrom": {"Al": [[1.505, 8.752, 8.406], [1.781, 9.654, 1.0], [5.629, 0.229, 0.045]], "N": [[8.91, 9.208, 3.308], [3.941, 6.912, 1.045], [8.618, 6.363, 8.821], [6.425, 6.705, 5.014], [3.391, 3.495, 5.097], [1.682, 5.239, 5.112], [3.222, 10.31, 2.072], [4.817, 1.83, 3.348], [7.633, 9.044, 8.997], [5.589, 7.991, 7.356], [3.72, 6.508, 8.784], [5.346, 1.349, 5.935], [5.131, 4.386, 1.304], [2.175, 8.613, 10.059], [9.509, 1.368, 2.321], [7.021, 0.157, 1.505], [9.9, 6.532, 3.702], [2.335, 10.242, 4.771], [1.725, 5.746, 9.997], [6.191, 7.939, 2.38], [0.617, 3.145, 0.821], [7.419, 0.997, 4.097], [2.119, 4.119, 7.608], [5.264, 0.052, 8.686], [2.674, 8.174, 7.02], [4.283, 5.827, 6.225], [4.307, 5.851, 3.535], [8.385, 8.239, 6.563], [1.125, 2.148, 6.063], [3.478, 3.709, 9.601], [7.2, 2.671, 1.785], [1.639, 1.931, 3.257], [9.335, 0.792, 7.674], [1.192, 1.859, 8.798], [8.978, 1.747, 10.086], [8.681, 8.099, 0.901], [0.72, 8.088, 5.071]], "O": [[1.29, 8.736, 2.624], [7.265, 4.326, 10.069], [6.757, 2.132, 8.196], [10.287, 8.303, 8.177], [3.936, 8.303, 3.964], [6.539, 6.836, 10.305], [10.003, 3.892, 3.201], [5.952, 3.893, 5.121], [7.831, 5.218, 2.133], [2.386, 4.879, 1.927], [1.22, 10.148, 7.152], [3.166, 2.412, 1.264], [10.05, 6.031, 6.528], [10.295, 5.621, 1.276], [6.223, 9.2, 4.953], [3.826, 1.939, 7.764], [10.19, 0.512, 4.74], [6.753, 5.094, 7.362], [5.311, 1.895, 0.129], [0.742, 0.418, 0.487], [8.812, 3.613, 8.121], [5.302, 8.902, 10.356], [7.24, 10.446, 6.782]], "Si": [[5.932, 5.307, 5.964], [1.917, 3.704, 5.99], [6.873, 4.243, 1.204], [0.404, 6.365, 5.151], [9.358, 7.14, 7.489], [10.32, 8.211, 3.541], [0.299, 1.79, 10.268], [0.25, 2.617, 2.43], [2.834, 9.332, 3.393], [6.537, 0.292, 5.368], [0.507, 1.188, 7.388], [8.466, 9.685, 7.593], [1.82, 9.082, 5.916], [7.821, 4.853, 8.615], [2.651, 2.728, 8.492], [2.797, 5.083, 8.835], [5.498, 7.567, 0.851], [8.369, 2.07, 8.486], [5.359, 1.365, 7.672], [5.94, 9.02, 8.665], [8.268, 1.499, 1.127], [9.408, 5.324, 2.592], [3.916, 5.448, 1.947], [2.844, 7.09, 10.178], [8.999, 0.422, 3.646], [6.417, 1.482, 2.741], [4.849, 2.652, 4.932], [1.145, 4.809, 0.815], [1.249, 1.126, 4.684], [3.411, 5.237, 4.861], [7.748, 8.838, 2.031], [4.04, 7.179, 7.264], [8.025, 7.572, 9.952], [6.755, 8.034, 6.029], [5.308, 7.307, 3.762], [4.347, 3.125, 0.428], [3.227, 1.5, 2.557]]}}, "run_times": ["melt and quench on the learned potential PET-MAD-S 1.6 (with VASP's single points, to correct its pressure), 6 runs (100 to 102 atoms): 5,950 to 8,630 s each on 4 vCPUs (AMD EPYC).", "r²SCAN+rVV10 relaxation in VASP, 6 runs (100 to 102 atoms): 235 to 438 s each on 16 vCPUs (AMD EPYC, Intel Xeon).", "r²SCAN response to a field in VASP, 4 runs (100 atoms): 454 to 1,064 s each on 16 vCPUs (AMD EPYC, Intel Xeon).", "r²SCAN+rVV10 force constants in VASP, 4 runs (100 atoms): 314 to 629 s each on 16 vCPUs (AMD EPYC, Intel Xeon).", "r²SCAN+rVV10 elastic constants in VASP, 6 runs (100 to 102 atoms): 580 to 831 s each on 16 vCPUs (AMD EPYC, Intel Xeon).", "HSE06 levels in VASP, 4 runs (100 atoms): 83 to 134 s each on 16 vCPUs (AMD EPYC, Intel Xeon).", "r²SCAN optical spectrum in VASP, 4 runs (100 atoms): 306 to 553 s each on 16 vCPUs (AMD EPYC, Intel Xeon)."]}